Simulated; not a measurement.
{"formula": "LuPd", "space_group": "Pm-3m", "property": "relaxed structure and ground state", "method": {"name": "LDA", "program": "dft", "in_general": "The crystal is relaxed with density functional theory in a plane-wave PAW code, using LDA, the local density approximation, with spin. DFT starts from a learned potential's guess (PET-MAD or PET-OMat) where that lies near the starting structure, and from the starting structure too where the guess goes far. A few collinear magnetic orders are tried wherever a moment survives, and the relaxation keeps the starting symmetry unless such an order lowers it. All this is at 0 K, for perfectly ordered crystals, without zero-point energy, spin–orbit coupling, a Hubbard U or long-range dispersion forces.", "caveats": ["Its PAW files were made for PBE, and in tests two programs' LDA formation energies typically differed by 0.01 eV per atom, and by 0.02 in oxides."]}, "structure": {"cell": {"a": 3.348}, "sites": [["Lu", "1a", 0, 0, 0], ["Pd", "1b", 0.5, 0.5, 0.5]], "relaxed_in": "LDA", "starting_structure": "a measured one from the Crystallography Open Database", "before_relaxation": {"space_group": "Pm-3m", "cell": {"a": 3.422}, "sites": [["Lu", "1a", 0, 0, 0], ["Pd", "1b", 0.5, 0.5, 0.5]]}}, "values": {"volume_Å3_per_atom": 18.77, "density_g_per_cm3": 12.45, "formation_energy_eV_per_atom": -0.927, "band_gap_eV": 0.0, "magnetic_order": "none"}, "measured": ["Measured at an unlisted temperature: a = 3.422 Å (Walter and Wohlleben, Physical Review B 35, 3576, 1987; COD 1523057). The relaxed volume is 6.3% smaller."], "notes_on_the_results": {"notes": ["Relaxed LuPd: space group Pm-3m, 2 atoms in the primitive cell, 18.77 Å³ per atom, 12.45 g/cm³", "Neighbours: Lu has 8 Pd at 2.90 Å and 6 Lu at 3.35 Å. Pd has 8 Lu at 2.90 Å and 6 Pd at 3.35 Å.", "Formation energy: −0.927 eV per atom, from hcp Lu (space group P6_3/mmc) and fcc Pd (space group Fm-3m).", "Magnetism: no moments. No lower state came from starting with parallel spins.", "Band gap (LDA): none, so it is a metal. The density of states at the Fermi level, averaged over about 0.1 eV, is 0.53 per eV per atom."]}, "run_times": {"this_calculation": ["LDA single point, 4 runs (2 atoms): from 2 s (256 k-points, spin-polarised) to 3 s (1,458 k-points, spin-polarised, light settings) on 4 vCPUs (AMD EPYC), summing to 11 s.", "LDA relaxation, 2 runs (2 atoms, 5 steps): 4 s (2,916 k-points) and 6 s (5,488 k-points) on 4 vCPUs (AMD EPYC).", "LDA single point with band energies (2 atoms, 1,372 k-points, bands at 204 k-points): 3 s on 4 vCPUs (AMD EPYC).", "Together these used 96 vCPU-seconds."]}}